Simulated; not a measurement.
{"formula": "NiPdIn2", "space_group": "Fm-3m", "property": "Bader charges", "method": {"name": "r²SCAN, with Bader's analysis of the density", "program": "our DFT code", "known_error": "In our tests on over 100 crystals, our DFT code's and VASP's mean charges of an element differed by 0.01 e in the median, and by about 0.3 e at most, in perchlorates, where our DFT code's match a calculation with all the electrons."}, "notes": ["A Bader charge is not an oxidation state: in a salt it's usually smaller, and in an alloy it also counts how the atoms share the space.", "Our own script averages the atoms' charges, and gives any maximum of the density on a bond between two like atoms of a non-metal or metalloid to those atoms.", "Electrons between the atoms, as in an electride, count as an atom's unless the density has a maximum there."], "structure": {"cell": {"a": 6.399}, "sites": [["Ni", "4a", 0, 0, 0], ["Pd", "4b", 0.5, 0.5, 0.5], ["In", "8c", 0.25, 0.25, 0.25]], "relaxed_in": "r²SCAN", "starting_structure": "a calculated one from the Alexandria database"}, "values": {"mean_charges_e": {"Ni": -0.3, "Pd": -0.69, "In": 0.49}, "mean_basin_volumes_Å3": {"Ni": 14.3, "Pd": 18.2, "In": 16.5}}, "ground_state": {"method": "r²SCAN", "program": "our DFT code", "energy_above_hull_meV_per_atom": 93, "magnetic_order": "none"}, "run_times": {"this_property": ["Our DFT code, r²SCAN single point with Bader charges (4 atoms, 15×15×15 k-mesh): 9 s on 4 vCPUs (Intel Xeon)."]}}